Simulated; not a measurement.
{"formula": "Co2AuGe4", "space_group": "R-3m", "property": "surface energy and work function", "of": {"face": "(1 0 -1 1)", "termination": "Ge, with Ge at 0.65 Å and Co at 0.97 Å beneath it as cut"}, "method": {"name": "r²SCAN on a slab", "program": "dft", "known_error": "In our r²SCAN tests, work functions were 0.2 eV too low on average and up to 0.7 (37 faces of 16 crystals), and five elements' mean surface energies within 21% of measurement; compounds' are untested."}, "notes": ["The slab has no spin, so any moment that Co would take up at the face is left out.", "The surface stress is rough: in our test on one face of a metal, it went from 0.8 to 1.9 N/m with the mesh and the thickness.", "The cut breaks 12.2 Co–Ge (2.38 to 2.41 Å), 6.1 Au–Ge (2.73 Å) and 3.0 Ge–Ge (2.67 Å) bonds per nm², for the two new faces together.", "The slab is bare and stoichiometric. A learned potential (PET-OMat) chose its cut and starting positions, from which r²SCAN relaxed it. A reconstruction may have been missed, and no other thickness was tried.", "The values leave out spin–orbit coupling.", "The remaining notes are on the crystal's structure and ground state.", "r²SCAN puts the magnetic metals Cr, Fe and Co too low in energy beside many of their compounds, so one that has been made can seem unstable, most of all where that element is among its competing phases."], "values": {"surface_energy_J_per_m2": 1.04, "work_function_eV": 4.7, "tensile_surface_stress_averaged_over_directions_N_per_m": -0.5, "outer_atoms_move_out_from_slab_middle_A": {"Ge": -0.33}}, "structure": {"cell": {"a": 3.812, "c": 25.642}, "sites": [["Co", "6c", 0, 0, 0.1013], ["Au", "3a", 0, 0, 0], ["Ge", "6c", 0, 0, 0.1963], ["Ge", "6c", 0, 0, 0.3965]], "relaxed_in": "r²SCAN", "starting_structure": "a calculated one from the Alexandria database", "slab": {"atoms": 28, "thickness_A": 13.1, "surface_cell": {"a": 3.81, "b": 8.83, "gamma": 102.5}}}, "ground_state": {"method": "r²SCAN", "program": "dft", "energy_above_hull_meV_per_atom": 47, "magnetic_order": "none"}, "run_times": {"this_property": ["The learned potential PET-OMat, first guess at the structure, which DFT may not use (7 atoms): 18 s on 4 vCPUs (Intel Xeon).", "The learned potential PET-OMat, screening and relaxations of candidate slabs, 3 runs (at most 112 atoms): from 33 s (1 face) to 5.8 min (14 faces) on 16 vCPUs, summing to 7.2 min.", "r²SCAN relaxation in a fixed cell, 2 runs (cell with vacuum): 19 s (14 atoms, 100 k-points, 4 steps) and 2.2 min (28 atoms, 50 k-points, 5 steps) on 4 vCPUs (Intel Xeon 6975P-C).", "r²SCAN relaxation in a fixed cell, 2 runs (cell with vacuum, 5 steps): 59 s (28 atoms, 40 k-points) and 1.9 min (56 atoms, 20 k-points) on 16 vCPUs (Intel Xeon).", "r²SCAN single point (28 atoms, 105 k-points, cell with vacuum): 5 s on one H100 GPU.", "r²SCAN single point, 5 runs: from 46 s (14 atoms, 225 k-points, cell with vacuum) to 3.7 min (7 atoms, 2,100 k-points) on 4 vCPUs (Intel Xeon), summing to 11 min.", "r²SCAN single point, 2 runs (cell with vacuum): 2.3 min (28 atoms, 90 k-points) and 3.9 min (56 atoms, 48 k-points) on 16 vCPUs (Intel Xeon).", "Together these used 5.3 vCPU-hours and 5 s of an H100.", "These runs were for 4 cuts of its faces together."]}}